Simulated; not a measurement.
{"formula": "SiP2", "space_group": "Pa-3", "property": "electric field gradients and quadrupole couplings", "method": {"name": "r²SCAN", "program": "dft", "known_error": "In our tests on 74 crystals, 83 quadrupole couplings of various elements lay typically 10% from the measured ones, and within 25% four times in five, though small ones can be far off."}, "notes": ["The gradients are for atoms at rest. Vzz is the tensor's principal value of largest size.", "The remaining notes are on the crystal's structure and ground state.", "A real form can lie above another if it is made at high pressure or temperature. DFT can also misrank two forms, as r²SCAN puts rutile above anatase, and hcp Co above bcc."], "caution": "Some of these results are doubtful; see the notes after them.", "structure": {"cell": {"a": 5.725}, "sites": [["Si", "4a", 0, 0, 0], ["P", "8c", 0.3914, 0.3914, 0.3914]], "relaxed_in": "r²SCAN", "starting_structure": "a measured one from the Crystallography Open Database"}, "values": {"sites": {"Si": {"Vzz_1e21_V_per_m2": -0.1, "asymmetry": 0.0}, "P": {"Vzz_1e21_V_per_m2": 5.03, "asymmetry": 0.0, "Vzz_axis": "along ⟨111⟩ (towards a neighbouring P)"}}}, "ground_state": {"method": "r²SCAN", "program": "dft", "energy_above_hull_meV_per_atom": 14, "magnetic_order": "none"}, "notes_on_the_results": {"notes": ["Among the atoms of P, Vzz lies along 4 different directions.", "By Löwdin's projections, P's p orbital along the axis of Vzz holds 1.03 electrons, and the two across it 1.26 each on average. These counts move charge from anions to cations, so they compare only between sites with like neighbours, and to about 0.03 electron. In our tests such counts followed large changes of a gradient, but not always those of about 10%.", "At Si, a coarser mesh of k-points may change the gradient by up to a quarter, or by 0.04 × 10²¹ V/m² where it is small.", "The remaining notes are on the crystal's structure and ground state.", "The crystal lies 14 meV per atom above another structure of this formula, one from the Materials Project in space group Pbam, whose strongest bonds, judged by their lengths, form layers."]}, "run_times": {"this_property": ["r²SCAN single point with electric field gradients, 2 runs (12 atoms): 6 s (432 k-points) and 8 s (1,024 k-points) on 4 vCPUs (Intel Xeon).", "r²SCAN single point (12 atoms, 432 k-points): 8 s on 4 vCPUs (Intel Xeon).", "Together these used 88 vCPU-seconds."]}}